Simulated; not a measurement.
{"formula": "LiBr", "space_group": "Fm-3m", "property": "a U for most anions' p and metals' d shells, and the gap", "method": {"name": "ACBN0, starting from the crystal as relaxed in r²SCAN", "program": "Octopus 16.4; Quantum ESPRESSO 7.5", "run_in": "PBEsol+U by ACBN0", "as_run": ["Octopus calculated a U, less its J, for each shell below, from its own orbitals and occupations by ACBN0, self-consistently in PBEsol, without spin or spin–orbit coupling and with no atom moved."], "by_quantity": ["band gap: PBEsol with ACBN0's U's"], "in_general": "ACBN0 gives most anions' p shells and most metals' filled or filling d shells a U, from their Hartree–Fock energy, self-consistently in PBEsol without spin–orbit coupling. Its orbitals aren't orthogonalised, which can change gaps by 1 eV. A magnet starts from its ground state's order, and its orbitals' states aren't searched. On 67 crystals, four magnetic, our tests missed measured gaps by 0.5 eV on average, and by up to 2.4. Octopus calculates the U's and the bands, and Quantum ESPRESSO checks the gap with the same U's. Our own scripts read the gaps from them."}, "notes": ["Octopus calculated a U, less its J, for each shell below, from its own orbitals and occupations by ACBN0, self-consistently in PBEsol, without spin or spin–orbit coupling and with no atom moved.", "Hubbard U: Br 4p 6.73 eV. No other shell gets one. A state counts towards a U by its share on that shell, so the U is smaller, often by half, where the shell's band mixes with another.", "The band edges were sought on the k-mesh, and at the ground state's own edges and nearest valleys."], "values": {"band_gap_by_ACBN0_in_eV": 7.29, "mean_U_of_the_most_electronegative_anion's_p_shell_by_ACBN0_in_eV": 6.7}, "structure": {"cell": {"a": 5.481}, "sites": [["Li", "4a", 0, 0, 0], ["Br", "4b", 0.5, 0.5, 0.5]], "relaxed_in": "r²SCAN", "starting_structure": "a measured one from the Crystallography Open Database"}, "notes_on_the_results": {"notes": ["Band gap: those U's give 7.29 eV (Quantum ESPRESSO, which checks it, gives 7.36 eV). It is direct. In plain PBEsol, on the same structure, the gap is 4.79 eV."]}, "run_times": {"this_calculation": ["Octopus, PBEsol ACBN0 self-consistent DFT+U ground state with a second run without U (2 atoms, 4×4×4 k-mesh, 24×24×24 real-space grid): 45 s on 16 vCPUs (AMD EPYC)."]}}